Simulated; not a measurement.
{"formula": "BaSnV2O8", "space_group": "P-3", "property": "lattice thermal conductivity", "of": {"temperature_K": 300}, "method": {"name": "the phonons' Boltzmann equation with three-phonon, four-phonon and isotope scattering, and wave-like tunnelling between branches, on forces from r²SCAN", "program": "The DFT code, and phono3py 4.13, with our own scripts for the force constants, the four-phonon rates and the isotopes' scattering", "known_error": "In our test of r²SCAN near 300 K on 7 crystals with such strongly damped phonons, it was typically a factor of 1.4 from the measured value, and mostly too low. Our first tests had four-phonon rates from the quartic constants alone. With this record's method, on r²SCAN's or r²SCAN+rVV10's forces from the DFT code, 68 crystals' conductivities near 300 K lay a median of 12% above their measured values, and missed them by a factor of 1.3 on average. Most of those have no molecular ion."}, "notes": ["The crystal is taken as perfectly ordered, and any mixing of its elements on one kind of site, as in a solid solution, would usually lower the conductivity, and greatly if their masses differ widely.", "The conductivity is a mean over directions, for the perfect lattice as it is at 0 K, whether or not that survives to this temperature.", "The force constants were fitted to the forces in 118 randomly displaced supercells, with Born charges found by perturbation theory with r²SCAN.", "The strongest bonds set the cubic forces' share, which says little of a loosely held atom.", "The carriers' medians are weighted by the heat that each mode carries, and that of the free path needn't be the product of the other two. These medians follow whichever modes still carry the heat, so more scattering can raise them.", "Branches are counted from the lowest at each wavevector.", "The phonons' mesh has 847 wavevectors, and a listed mode's share of the heat is that of all its equivalent wavevectors together. The modes nearest Γ also stand for the longer waves that the mesh misses, so their shares, and those of the lowest frequencies, depend on the mesh. The four-phonon rates are sampled at random, so the lifetime and share of a mode that is scattered mostly that way can be far off.", "Tunnelling between branches is in the conductivity, and is left out of the shares of the heat and of the medians.", "An element's sites are numbered in the order in which the structure lists them.", "Wavevectors q are in the reciprocal axes of the conventional cell.", "The values leave out spin–orbit coupling.", "The remaining notes are on the crystal's structure and ground state.", "In our tests on thirteen oxides of pentavalent V, the gap in r²SCAN was from 13% narrower than the measured one to 30% wider, and more often wider."], "caution": "Some of these results are doubtful; see the notes after them.", "structure": {"cell": {"a": 5.385, "c": 7.417}, "sites": [["Ba", "1a", 0, 0, 0], ["Sn", "1b", 0, 0, 0.5], ["V", "2d", "1/3", "2/3", 0.261], ["O", "2d", "1/3", "2/3", 0.0391], ["O", "6g", 0.0779, 0.3257, 0.3277]], "relaxed_in": "r²SCAN", "starting_structure": "a calculated one from the Alexandria database"}, "values": {"conductivity_W_per_m_K": 1.3, "conductivity_by_axis_W_per_m_K": {"a": 1.4, "b": 1.4, "c": 0.93}, "isotopically_pure_conductivity_W_per_m_K": 1.3, "conductivity_in_100_nm_grains_W_per_m_K": 1.2, "conductivity_by_axis_within_one_100_nm_grain_W_per_m_K": {"a": 1.4, "b": 1.4, "c": 0.87}, "frequency_below_which_heat_is_carried_in_100_nm_grains_cm-1": {"50%": 99, "90%": 370}, "percent_of_heat_by_the_lowest_three_branches_in_100_nm_grains": 37, "lattice_thermal_diffusivity_mm2_per_s": 0.64, "isochoric_heat_capacity_MJ_per_m3_K": 1.98, "heat_carriers": {"median_free_path_nm": 1.5, "median_speed_km_per_s": 2.0, "median_lifetime_ps": 0.82, "percent_of_heat_capacity_that_carries_half_the_heat": 7.5}, "frequency_below_which_heat_is_carried_cm-1": {"50%": 88, "90%": 360}, "percent_of_heat_by_frequency_cm-1": {"0 to 100": 54, "100 to 200": 21, "200 to 300": 9, "300 to 400": 9, "400 to 500": 2, "500 to 600": 0, "600 to 700": 0, "700 to 800": 1, "over 800": 4}, "percent_of_heat_by_branch": {"1": 13, "2": 13, "3": 15, "4": 7, "5": 6, "6": 2, "7 to 36": 43}, "modes_that_carry_the_most_heat": [{"branch": 3, "at": "q = (1/11, 0, 0)", "equivalent_wavevectors": 6, "frequency_cm-1": 25, "speed_km_per_s": 4.0, "lifetime_ps": 8.9, "percent_of_heat": 4.4}, {"branch": 1, "at": "q = (1/11, 0, 0)", "equivalent_wavevectors": 6, "frequency_cm-1": 17, "speed_km_per_s": 2.7, "lifetime_ps": 18, "percent_of_heat": 4.1}, {"branch": 2, "at": "q = (1/11, 0, 0)", "equivalent_wavevectors": 6, "frequency_cm-1": 18, "speed_km_per_s": 2.9, "lifetime_ps": 13, "percent_of_heat": 3.4}, {"branch": 1, "at": "q = (0, 1/11, 1/7)", "equivalent_wavevectors": 6, "frequency_cm-1": 20, "speed_km_per_s": 2.3, "lifetime_ps": 12, "percent_of_heat": 1.7}, {"branch": 1, "at": "q = (1/11, 0, 1/7)", "equivalent_wavevectors": 6, "frequency_cm-1": 21, "speed_km_per_s": 2.4, "lifetime_ps": 9.8, "percent_of_heat": 1.6}, {"branch": 3, "at": "q = (0, 0, 1/7)", "equivalent_wavevectors": 2, "frequency_cm-1": 30, "speed_km_per_s": 4.5, "lifetime_ps": 6.3, "percent_of_heat": 1.5}, {"branch": 3, "at": "q = (0, 1/11, 1/7)", "equivalent_wavevectors": 6, "frequency_cm-1": 38, "speed_km_per_s": 4.0, "lifetime_ps": 3.3, "percent_of_heat": 1.4}, {"branch": 2, "at": "q = (1/11, 0, 1/7)", "equivalent_wavevectors": 6, "frequency_cm-1": 21, "speed_km_per_s": 2.3, "lifetime_ps": 8.3, "percent_of_heat": 1.2}], "heat_capacity_weighted_anharmonic_linewidth_percent_of_frequency": 5.5, "cubic_forces_at_classical_thermal_displacements_percent_of_harmonic": 15, "four_phonon_percent_of_heat_carrying_phonons_scattering": 23, "tunnelling_percent_of_conductivity": 30}, "ground_state": {"method": "r²SCAN", "program": "dft", "energy_above_hull_meV_per_atom": 9, "magnetic_order": "none"}, "notes_on_the_results": {"notes": ["The isotopes' scattering is by Tamura's formula, with each atom's density of modes from our own sum over 27,777 wavevectors, in place of phono3py's widths.", "The four-phonon rates are our own sum of the golden rule. Beside the quartic constants, their amplitude has the cubic ones in second order, which cancel much of the quartic term where stiff bonds swing.", "Resonances, which the three-phonon rates already count, are subtracted from the four-phonon ones, and a rate that then falls below zero is set to zero.", "The conductivity would be 26% higher without four-phonon scattering, and unchanged in the relaxation-time approximation.", "Our own correction for the longest sound waves, which phono3py's mesh samples poorly, gives 6% of the conductivity.", "The grains' walls are taken to scatter every phonon. The conductivity in grains includes 0.38 W/(m K) of tunnelling, which was calculated again with the walls' scattering added to the modes' widths. The values by axis within one grain include tunnelling.", "Tunnelling isn't calculated again for the mean values without four-phonon scattering and with one isotope of each element, but is held at 0.38 W/(m K).", "By the fitted force constants, the lowest optical mode at Γ is 56 cm⁻¹, moving the atoms mostly perpendicular to c, with 67% of its kinetic energy on Ba, 14% on O (10% on O1) and 13% on Sn; and the lowest mode of the waves that double the cell, at A, is 23 cm⁻¹, moving the atoms mostly perpendicular to c, with 70% of its kinetic energy on Ba and 25% on O (20% on O2). Under 40 cm⁻¹ the fit can be off by tens of cm⁻¹, and can hide a weak instability. A mode can be low because its atoms are heavy, so these shares needn't show which atom is held most loosely.", "At 300 K its phonons are strongly damped. Heat then also shifts their frequencies, which is left out, and can change the value by a third or more.", "A separate calculation of its harmonic spectrum, by frozen waves, found no imaginary mode at its own wavevectors.", "The remaining notes are on the crystal's structure and ground state.", "The crystal lies 9 meV per atom above another structure of this formula, one from our own calculations in space group C2/m."]}, "run_times": {"this_property": ["Drawing of randomly displaced supercells: 1 s on 4 vCPUs (AMD EPYC).", "r²SCAN single point, 72 runs: from 10 s (36 atoms, 6 k-points) to 28 s (60 atoms, 4 k-points) on 4 vCPUs, summing to 20 min.", "r²SCAN single point, 50 runs: from 6 s to 30 s (both of those: 48 atoms, 2×2×2 k-mesh) on 16 vCPUs, summing to 8.0 min.", "r²SCAN DFPT permittivity and Born charges with their ground state (12 atoms, 48 k-points, further k-points of its own for the field's response): 7 s on 16 vCPUs (AMD EPYC).", "phono3py and our own script, phonon Boltzmann transport with three-phonon scattering and randomly sampled four-phonon processes, after a fit of force constants to given forces (12 atoms, 847 three-phonon q-points): 9.4 min on 16 vCPUs (AMD EPYC).", "Together these used 6.0 vCPU-hours."]}}